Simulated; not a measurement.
{"formula": "Co5NiPt6", "space_group": "Immm", "property": "relaxed structure and formation energy", "method": {"name": "r²SCAN", "program": "our DFT code", "known_error": "On magnetic metals in our tests, it missed measured formation enthalpies by 0.08 eV per atom and volumes by 2% on average. Its competing phases and elements may have used any of our builds. Put on one zero, their energies agreed within 0.13 meV per atom in nine of ten, but about one magnetic run in fifty ended in another state."}, "notes": ["A learned potential took the relaxation's first steps, and DFT finished it. No distortion of lower symmetry was looked for, except any that an order of spins or orbitals brings, so the crystal may be unstable against one.", "The values with spin–orbit coupling rest on a further run, with no atom moved and the spins started along c. All the others leave it out. In our tests on six compounds, our DFT code and VASP differed by 0.01 eV per atom on average in the coupling's effect on the formation energy.", "The hull is built from a list of measured and predicted phases of these elements, in the same method. Most of those were relaxed by a learned potential and then loosely by DFT, which in a few left the potential's cell as it was.", "In our tests the cohesive energies of 22 transition metals missed by 0.4 eV per atom on average, and a compound carries its elements' errors in proportion.", "The states at the Fermi level are averaged over about 0.1 eV.", "A label such as Co1 counts that element's sites, in the structure's order.", "The formation energy is relative to ferromagnetic fcc Co (lower in r²SCAN than its usual form), ferromagnetic fcc Ni and fcc Pt.", "Our list of phases has no other structure of this formula, so none was compared.", "r²SCAN puts the magnetic metals Cr, Fe and Co too low in energy beside many of their compounds, so one that has been made can seem unstable, most of all where that element is among its competing phases. In our tests, the formation energies of CoSb, Co₂P, Zr₂Co, HfCo₂, FeGe, FeSi and Cr₃Si lay about 0.1 to 0.2 eV per atom above measured ones, but those of Pt's alloys with Cr or Fe (CrPt₃, FePt, FePt₃ and Fe₃Pt) lay about as far below.", "r²SCAN can give a metal moments that are too large, or that the real one lacks, and can choose the wrong order."], "structure": {"cell": {"a": 3.824, "b": 7.408, "c": 11.318}, "sites": [["Co", "2a", 0, 0, 0], ["Co", "4i", 0, 0, 0.3309], ["Co", "4j", 0.5, 0, 0.1663], ["Ni", "2d", 0.5, 0, 0.5], ["Pt", "4h", 0, 0.2484, 0.5], ["Pt", "8l", 0, 0.2507, 0.1667]], "relaxed_in": "r²SCAN", "before_relaxation": {"source": "a calculated one from the Alexandria database", "space_group": "Immm", "cell": {"a": 3.833, "b": 7.412, "c": 11.452}, "sites": [["Co", "2a", 0, 0, 0], ["Co", "4i", 0, 0, 0.3305], ["Co", "4j", 0.5, 0, 0.1678], ["Ni", "2d", 0.5, 0, 0.5], ["Pt", "4h", 0, 0.2499, 0.5], ["Pt", "8l", 0, 0.2496, 0.1667]]}}, "values": {"formation_energy_eV_per_atom": -0.137, "energy_above_hull_meV_per_atom": 3, "cohesive_energy_eV_per_atom": 5.33, "band_gap_eV": 0.0, "states_at_fermi_level_per_eV_per_atom": 0.74, "unenhanced_sommerfeld_coefficient_mJ_per_K2_per_mol_of_atoms": 1.75, "density_g_per_cm3": 15.79, "volume_Å3_per_atom": 13.36, "magnetic_order": "ferromagnetic", "kind_of_order_is_decided_in_this_method": true, "net_moment_μB_per_formula_unit": 13.61, "formation_energy_with_spin_orbit_eV_per_atom": -0.125, "band_gap_with_spin_orbit_eV": 0.0, "states_at_fermi_level_with_spin_orbit_per_eV_per_atom": 0.72, "dimensions_of_bonding": 3, "is_polar": false, "nearest_neighbours_Å": {"Co–Pt": 2.63, "Ni–Pt": 2.64}, "neighbours": {"Co1": "8 Pt (4 at 2.65 and 4 at 2.67 Å) and 4 Co at 2.68 Å [cuboctahedron]", "Co2": "8 Pt (2 at 2.63 and 6 at 2.66 Å), 2 Co at 2.67 Å and 2 Ni at 2.71 Å [cuboctahedron]", "Co3": "8 Pt (2 at 2.64, 2 at 2.65 and 4 at 2.67 Å) and 4 Co (2 at 2.67 and 2 at 2.68 Å) [cuboctahedron]", "Ni": "8 Pt (4 at 2.64 and 4 at 2.65 Å) and 4 Co at 2.71 Å [cuboctahedron]", "Pt1": "6 Co (2 at 2.65, 2 at 2.66 and 2 at 2.67 Å), 2 Ni at 2.65 Å and 4 Pt at 2.69 Å [cuboctahedron]", "Pt2": "7 Co at 2.63 to 2.67 Å, 1 Ni at 2.64 Å and 4 Pt (2 at 2.68 and 2 at 2.69 Å) [cuboctahedron]"}, "shortest_distances_of_other_pairs_Å": {"Ni–Ni": 3.82}, "lowest_mixture_of_other_formulas": [{"formula": "Co3NiPt4", "space_group": "I4/mmm", "share_of_atoms": 0.667, "formation_energy_eV_per_atom": -0.14, "structure_is_from": "Alexandria"}, {"formula": "CoPt2", "space_group": "I4/mmm", "share_of_atoms": 0.2, "formation_energy_eV_per_atom": -0.152, "structure_is_from": "Alexandria"}, {"formula": "Co3Pt", "space_group": "P6_3/mmc", "share_of_atoms": 0.133, "formation_energy_eV_per_atom": -0.117, "structure_is_from": "the Materials Project"}], "energy_above_that_mixture_meV_per_atom": 3}, "notes_on_the_results": {"notes": ["The relaxed crystal is itself among the listed phases, one from Alexandria."]}, "run_times": {"relaxation_and_ground_state": ["The learned potential PET-OMat, first guess at the structure, which DFT may not use (12 atoms): 6 s on 4 vCPUs (AMD EPYC).", "Our DFT code, r²SCAN single point, 2 runs (12 atoms): 14 s (72 k-points, spin-polarised) and 14 s (300 k-points, light settings) on 4 vCPUs (AMD EPYC).", "Our DFT code, r²SCAN single point, 37 runs (spin-polarised): from 9 s (12 atoms, 300 k-points, light settings) to 6.5 min (24 atoms, 180 k-points, light settings) on 16 vCPUs (AMD EPYC), summing to 30 min.", "Our DFT code, r²SCAN relaxation, 6 runs (spin-polarised): from 32 s (12 atoms, 288 k-points, 7 steps) to 1.7 min (24 atoms, 144 k-points, 6 steps) on 16 vCPUs (AMD EPYC), summing to 5.9 min.", "Our DFT code, r²SCAN single point with band energies (12 atoms, 648 k-points, bands at 233 k-points, spin-polarised): 34 s on 16 vCPUs (AMD EPYC).", "Our DFT code, r²SCAN single point with density of states (12 atoms, 135 k-points, 1,080-point k-mesh for the density of states, spin-polarised): 27 s on 16 vCPUs (AMD EPYC).", "Our DFT code, r²SCAN+SOC single point with density of states (12 atoms, 135 k-points, 1,080-point k-mesh for the density of states): 60 s on 16 vCPUs (AMD EPYC).", "Together these used 10 vCPU-hours."]}}